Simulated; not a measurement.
{"formula": "CsYCdSe3", "space_group": "Cmcm", "property": "point defect", "of": {"defect": "Zr on Y's site"}, "method": {"name": "HSE06 supercell at one k-point, with the atoms held where r²SCAN+rVV10 left them after a search in PBEsol, and corrected for its size", "program": "VASP 6.6.1, with our DFT code for the band gap and the permittivities, and pydefect 0.10.1 for the correction"}, "notes": ["Charges from +1 to −3 were calculated, in a supercell of 48 atoms whose images lie 10.2 Å apart. There, at one mean-value k-point, away from Γ, VASP relaxed 23 defect structures with PBEsol, and then, with r²SCAN+rVV10, the best at each charge that the defect held. A relaxation stops, often at its first step in the second functional, once it is predicted to gain under 4 meV more in the first or 8 meV in the second, and that gain is counted. One that runs out of steps may have up to 50 meV left. The size correction (after Kumagai and Oba) uses a static permittivity of 7.0 to 13.3 by axis.", "VASP then ran HSE06 on four of the defect's structures and on the perfect cell, with the atoms held. Those are the states that were stable in r²SCAN or might become so, with any other spin that lay lowest in PBEsol but that neither of the two could hold, and the hybrid hasn't tested any other charge. The valence-band top is the perfect cell's highest level, moved by r²SCAN's step from its k-point to the true top, and the gap of 3.1 eV is HSE06's by our DFT code.", "Where Zr has a partly filled d or f shell, its levels are less sure, since its structures and spins come from semilocal functionals, and a hybrid too can misplace such a shell.", "Each charge's spin was chosen at a k-point that splits degenerate levels, and in PBEsol unless another came close there, so a higher one may be the true one. Only the nearest neighbours are listed, so longer bonds may be left out.", "The remaining notes are on the crystal's structure and ground state.", "The gap in r²SCAN+rVV10 is typically 20 to 30% too narrow, by our tests."], "caution": "Some of these results are doubtful; see the notes after them.", "values": {"host_band_gap_eV": 3.14, "stable_charges": [1, 0, -1], "transition_levels": [{"charges": "+1/0", "above_valence_band_eV": 1.99, "below_conduction_band_eV": 1.14}, {"charges": "0/-1", "above_valence_band_eV": 3.01, "below_conduction_band_eV": 0.13}]}, "structure": {"cell": {"a": 4.247, "b": 15.82, "c": 11.094}, "sites": [["Cs", "4c", 0, 0.2571, 0.25], ["Y", "4a", 0, 0, 0], ["Cd", "4c", 0, 0.5431, 0.25], ["Se", "4c", 0, 0.9407, 0.25], ["Se", "8f", 0, 0.379, 0.5444]], "relaxed_in": "r²SCAN+rVV10", "starting_structure": "a measured one from the Crystallography Open Database"}, "ground_state": {"method": "r²SCAN+rVV10", "program": "our DFT code", "energy_above_hull_meV_per_atom": 0, "magnetic_order": "none"}, "notes_on_the_results": {"notes": ["As the Fermi level rises through the gap, the defect's charge goes from +1 to 0, then −1. (+1/0) lies 1.99 eV above the valence-band top and 1.14 eV below the conduction-band bottom. (0/−1) lies 3.01 eV above the valence-band top and 0.13 eV below the conduction-band bottom.", "Counting from the valence-band top, the study from r²SCAN+rVV10's energies, in the same gap, has (+1/0) at 2.00 eV; (0/−1) at 2.87 eV.", "At a charge of +1, it has 6 Se at 2.74 to 2.82 Å, where Y had 6 Se at 2.90 to 2.93 Å. At a charge of 0, with one unpaired electron and 93% of the atoms' spin on one Zr, it has 6 Se at 2.82 to 2.89 Å, where Y had 6 Se at 2.90 to 2.93 Å. At a charge of −1, with two unpaired electrons and 85% of the atoms' spin on one Zr, it has 6 Se at 2.90 Å and 2 Cd at 3.52 Å, where Y had 6 Se at 2.90 to 2.93 Å and 2 Cd at 3.56 Å.", "HSE06 often makes so wide a gap too narrow, by a few tenths of an eV or, in the widest, by over 2 eV, so levels may lie further from one edge or both than is given, and one just inside the true gap may be missed."], "on_the_method": {"known_error": "Twenty donors' levels were 0.13 eV from measured ones on average, but the eight deeper than 0.1 eV were 0.3 off and the worst 1.2."}}, "run_times": {"this_property": ["Our DFT code, r²SCAN single point, 2 runs (12 atoms): 15 s (24 k-points) and 19 s (120 k-points) on 4 vCPUs (AMD EPYC).", "Our DFT code, r²SCAN single point with band energies (12 atoms, 24 k-points, bands at 49 k-points): 9 s on 16 vCPUs (Intel Xeon).", "Our DFT code, r²SCAN single point with band energies (12 atoms, 24 k-points, bands at 8 k-points): 12 s on 4 vCPUs (AMD EPYC).", "Our DFT code, HSE06 single point with band energies (12 atoms, 24 k-points, bands at 1 k-point): 77 s on 16 vCPUs (AMD EPYC).", "Our DFT code, r²SCAN single point with band energies (12 atoms, 81 k-points, bands at 4 k-points): 21 s on 4 vCPUs (Intel Xeon).", "Our DFT code, r²SCAN DFPT Γ-point phonons, permittivity and Born charges with their ground state (12 atoms, 40 k-points, further k-points of its own for the field's response): 59 s on 16 vCPUs (AMD EPYC).", "pydefect, finite-size charge corrections, 29 runs: 1 to 4 s each on 4 vCPUs, summing to 64 s.", "Its runs, timed or not, include those on the perfect crystal, and the semilocal search for the defect's structures."]}}